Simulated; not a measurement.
{"formula": "BaYCo4O7", "space_group": "Cc", "property": "band gap", "method": {"name": "HSE06, without phonons or spin–orbit coupling", "program": "dft", "known_error": "In our tests on 44 magnetic insulators of 3d metals, HSE06 missed the measured gap, mostly an edge of absorption, by 0.7 eV on average, and was usually too wide."}, "notes": ["Coordinates of k are in the reciprocal axes of the conventional cell.", "The remaining notes are on the crystal's structure and ground state.", "r²SCAN+U can choose the wrong magnetic order, or give one to a crystal that really has none."], "caution": "The crystal's structure or ground state is in some doubt; see the notes after the results.", "structure": {"cell": {"a": 6.312, "b": 10.912, "c": 10.292, "beta": 90.78}, "sites": [["Ba", "4a", 0, 0.1642, 0], ["Y", "4a", -0.0023, 0.162, 0.3807], ["Co", "4a", -0.0024, 0.4942, 0.9428], ["Co", "4a", 0.2462, 0.0961, 0.692], ["Co", "4a", 0.2566, 0.4221, 0.1894], ["Co", "4a", 0.4782, 0.1685, 0.1861], ["O", "4a", -0.0076, 0.4966, 0.7499], ["O", "4a", 0.012, 0.0094, 0.766], ["O", "4a", 0.2133, 0.2628, 0.764], ["O", "4a", 0.2244, 0.247, 0.2357], ["O", "4a", 0.2834, 0.1208, 0.5053], ["O", "4a", 0.2803, 0.4497, 0.0042], ["O", "4a", 0.4445, 0.1622, 0.0067]], "relaxed_in": "r²SCAN+U (U = 2.3 eV on Co)", "starting_structure": "a calculated one from the Materials Project"}, "values": {"band_gap_eV": 1.88, "gap_type": "direct", "valence_top_at": "zone-boundary point k = (0.5, 0.5, 0)", "conduction_bottom_at": "zone-boundary point k = (0.5, 0.5, 0)", "least_direct_gap_eV": 1.88, "sizes_of_the_largest_moments_within_atomic_spheres_μB": {"Co": 2.86, "O": 0.22}}, "measured": ["Measured on YBaCo4O7 (orthorhombic Pbn2_1, Pna21): ordered moment 3.29 μB (for Co, 2 K, Co in triangular layers, neutron diffraction)."], "ground_state": {"method": "r²SCAN+U", "program": "dft", "energy_above_hull_meV_per_atom": 6, "band_gap_eV": 0.83, "magnetic_order": "ferrimagnetic"}, "notes_on_the_results": {"notes": ["Both edges belong to the minority spin.", "The remaining notes are on the crystal's structure and ground state.", "The crystal's relaxation moved far from the starting structure."]}, "run_times": {"this_property": ["HSE06 single point with band energies (26 atoms, 24 k-points, bands at 2 k-points, spin-polarised): 2.8 min on 16 vCPUs (AMD EPYC)."]}}